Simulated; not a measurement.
{"property": "adsorption energy", "adsorbate": "ZrCp(NMe2)3", "adsorbate_name": "(cyclopentadienyl)tris(dimethylamido)zirconium", "adsorbate_formula": "C11H23N3Zr", "surface": "amorphous SiO₂ with 4.1 OH per nm²", "series": ["Adsorption of compounds of Zr on amorphous SiO₂ with 4.1 OH per nm², changing the ligands", "Adsorption of ZrCp(NMe2)3 on hydroxylated amorphous oxides, changing the oxide", "Adsorption of ZrCp(NMe2)3 on hydroxylated SiO₂, changing its form and face", "Adsorption of ZrCp(NMe2)3 on the metals, nitrides and oxides that meet in selective deposition, changing the surface", "Adsorption of ZrCp(NMe2)3 on amorphous SiO₂, changing how the surface is ended"], "definition": "The energy of the slab with one adsorbate, less those of the relaxed clean slab and the free adsorbate, so that a negative one means binding. It has no zero-point, thermal or spin–orbit term.", "method": "Plane-wave PAW DFT in our DFT code, with a dipole correction and Gaussian smearing of 0.01 eV, extrapolated to none. r²SCAN+rVV10 relaxed the slabs at a cutoff of 570 eV with the Γ point. rev-vdW-DF2, RPBE-D3, HSE06-D3 and ωB97M-V are self-consistent single points on those structures, at 510 eV (570 for ωB97M-V). D3 is the dftd3 library's, with zero damping for RPBE and Becke–Johnson damping for HSE06. VASP 6.6.1 repeated the main single points at 600 eV, from two starts of the spins and with a free moment. The free adsorbate is in a box, at Γ, relaxed from a conformer that the learned potential OrbMol chose. Our DFT code's cutoffs are the middle of a smooth edge, and its single points have its search for lower electronic states. The slab's runs have no spin, and that with the adsorbate was tested for a magnetic state.", "slab": "The slab was cut from a glass that the learned potential PET-MAD-S 1.6 quenched from the melt, and that r²SCAN+rVV10 relaxed to zero stress. Its lower part is held, and the cut bonds there are capped with H or OH. That potential chose which silanols to condense, and annealed the top, and r²SCAN+rVV10 then chose among several forms. Its cell has 60 O, 29 Si and 12 H, and one adsorbate on one side, which is 0.69 per nm².", "search": "The learned potential PET-MAD with D3 and another learned potential proposed poses from 240 starts and 48 further moves. DFT took a few steps in 17 trials, and went on to relax 9. The search was for the whole molecule, and didn't look for its reactions, whose products may lie much lower. A further search with PET-MAD, from 80 more starts, let the molecule's ligands slip on its metal, and DFT's trials include its best whole poses. Starts were put in contact, so a barrier may lie between the gas and a structure here.", "known_errors": "Against 14 measured energies of small molecules on hydroxylated silica, r²SCAN+rVV10 failed our check. It missed them by 0.51 eV on average (95% of their mean), mostly binding too strongly, and changes between like cases by 0.30 eV (326%). The other methods' errors in the energies were 83% in rev-vdW-DF2, 78% in RPBE-D3, 101% in HSE06-D3 and 93% in ωB97M-V. All but one of those cases set a powder against the best site of a small patch of glass, which has deep hollows and strained Si. They leave out additions across a Si–O bond, by a rule made after the first results. On quartz, the one crystal, r²SCAN+rVV10's error was 5%. None of those adsorbates had Zr. In 76 adsorptions of molecules on silicon and, less often, its oxide and nitride, mostly weak ones, the mean differences from our values corrected to CCSD(T) were 8% (0.05 eV) for r²SCAN+rVV10, 10% for rev-vdW-DF2, 12% for ωB97M-V, 15% for RPBE-D3 and 17% for HSE06-D3. In 70 random cases, two searches that were at least as thorough as this one differed by over 0.05 eV in five (by up to 1.2 eV, or about 50%), and in a sixth only one of them found a minimum with the molecule whole. So a lower structure is missed in a few per cent or more. In 25 cases, 1.3 to 2 times the area moved the energy by 0.02 eV on average (1%), and 0.19 at most. In 27 cases on nine crystalline faces, a slab half as thick again moved it by 0.01 eV on average (1%) and 0.08 at most, but on rutile TiO₂(110) the thickness moved it by up to 0.3 eV (12%). ", "notes": ["This is one patch of 1.5 nm² of one glass, whose sites differ from each other and from other patches'. It has strained small rings, and hollows about 5 Å deep.", "The energies here count from a higher, metastable form."], "adsorption_energy_eV": {"r²SCAN+rVV10": -1.38, "rev-vdW-DF2": -1.22, "RPBE-D3": -1.32, "HSE06-D3": -1.39, "ωB97M-V": -1.31, "r²SCAN+rVV10 in VASP": -1.4}, "agreement": "The 5 functionals agree on the sign. They span 0.17 eV, or 12% of r²SCAN+rVV10's value.", "lower_product_from_another_start": {"about": "So in r²SCAN+rVV10 the whole adsorbate is at best metastable. The barrier to this wasn't calculated and may be high, and other products may lie lower.", "binding": "It has become C11H24N3Zr (with H from the slab, bonded to the surface's O). Within the slab 1 O–H bond opened.", "energy_from_the_same_zero_eV": {"r²SCAN+rVV10": -2.26, "rev-vdW-DF2": -2.03, "RPBE-D3": -2.09, "HSE06-D3": -2.23, "ωB97M-V": -2.38}}, "log10_of_the_desorption_rate_per_s": {"about": "Only an estimate, which takes the binding energy for the barrier. Its prefactor of 1e16 per second is assumed, and could be off by two or three powers of ten. Each 0.1 eV of error in the energy is about another, and r²SCAN+rVV10 mostly binds too strongly, so the true rate is probably higher, and may lie outside the range. A reaction may come first.", "150 °C": {"r²SCAN+rVV10": 0, "range_over_the_functionals": [-1, 1]}, "300 °C": {"r²SCAN+rVV10": 4, "range_over_the_functionals": [4, 5]}}, "in_r²SCAN+rVV10": {"geometry": {"about": "A bond here is a distance within 0.4 Å of the sum of two covalent radii, or 0.3 Å with H.", "binding": "No atom of it is within bonding distance of the surface. It accepts 2 hydrogen bonds.", "hydrogen_bonds_ang": [{"surface O–H···N": 1.6}, {"surface O–H···N": 1.65}], "height_of_its_lowest_C_over_the_outermost_O_ang": -0.82, "its_most_changed_bonds_free_and_adsorbed_ang": {"Zr–N": [[2.061, 2.138], [2.073, 2.124], [2.061, 2.031]], "Zr–C": [[2.585, 2.518], [2.588, 2.525], [2.567, 2.526], [2.561, 2.537]], "C–N": [[1.444, 1.462], [1.446, 1.464], [1.446, 1.463], [1.445, 1.457]]}, "largest_move_in_the_slab_but_for_H_ang": {"O": 0.34}, "shortest_distance_to_its_periodic_images_ang": 5.17}, "parts_of_the_energy_eV": {"straining_the_slab": 0.43, "straining_the_adsorbate": 0.28, "between_its_periodic_images_without_the_slab": -0.01, "joining_the_two_in_those_shapes": -2.08}, "rVV10's_term_within_the_whole_eV": -0.6, "bader_charges_e": {"net_on_the_adsorbate's_atoms": 0.2, "at_its_closest_bonds_before_and_after": {"surface H (which had bonds to 1 O)": [0.63, 0.62], "adsorbate N (which had bonds to 2 C and 1 Zr)": [-1.24, -1.24]}}, "dipole_of_the_free_adsorbate_debye": 0.41, "shift_of_the_vacuum_level_on_adsorption_eV": -0.85, "other_relaxed_structures": [{"binding": "No atom of it is within bonding distance of the surface. It accepts 2 hydrogen bonds.", "energy_from_the_same_zero_eV": -1.34}, {"binding": "No atom of it is within bonding distance of the surface, and it has no ordinary hydrogen bond.", "energy_from_the_same_zero_eV": -1.06}], "structure": {"about": "In Å, from the slab's nearest atom, with z along the outward normal.", "cell_ang": [[12.048, 0.0, 0.0], [-0.184, 12.041, 0.0], [0.0, 0.0, 35.0]], "adsorbate": ["Zr 1.28 -2.16 1.72", "C 2.30 -3.44 3.64", "C 2.17 -2.10 4.07", "C 3.05 -1.30 3.30", "C 3.71 -2.15 2.38", "C 3.26 -3.47 2.60", "H 1.76 -4.29 4.02", "H 1.52 -1.74 4.85", "H 3.18 -0.24 3.39", "H 4.45 -1.85 1.64", "H 3.59 -4.35 2.06", "C -1.54 -2.25 1.61", "N -0.51 -2.52 2.61", "C -1.09 -2.96 3.85", "H -2.16 -3.13 1.40", "H -2.19 -1.42 1.91", "H -1.09 -1.97 0.64", "H -1.71 -3.86 3.71", "H -1.74 -2.19 4.28", "H -0.32 -3.20 4.58", "C 1.67 -2.61 -1.23", "N 1.41 -3.38 -0.01", "C 1.98 -4.72 -0.13", "H 2.74 -2.55 -1.47", "H 1.17 -3.08 -2.09", "H 1.26 -1.60 -1.15", "H 1.55 -5.25 -0.99", "H 3.07 -4.69 -0.28", "H 1.76 -5.31 0.76", "C 0.50 0.87 2.06", "N 1.11 -0.11 1.16", "C 2.33 0.45 0.55", "H 0.24 1.79 1.52", "H 1.17 1.14 2.88", "H -0.42 0.46 2.48", "H 2.09 1.27 -0.13", "H 3.01 0.84 1.31", "H 2.86 -0.31 -0.02"], "nearest_atoms_of_the_slab": ["H 0.00 0.00 0.00", "H -0.10 -3.91 -0.38", "O 2.06 -3.27 -4.38", "O 0.23 2.62 -1.15", "O -0.75 0.16 -0.70", "H -2.57 -0.25 -0.67", "O -0.97 -4.37 -0.64", "O -1.25 -3.38 -3.13", "O 2.55 -7.73 -1.69", "O 3.04 -5.60 -3.31", "O 2.05 1.99 -2.85", "O 4.83 -6.55 -1.62", "O 1.78 -0.62 -3.91", "Si 1.26 3.28 -2.22", "Si 1.38 -1.88 -4.90", "Si 2.10 -4.90 -4.43", "O -4.63 -2.43 -0.41", "Si 3.64 -6.95 -2.62", "O 0.60 -5.42 -4.19", "Si -1.69 -4.51 -2.05", "H -4.31 -1.51 -0.54", "Si -0.75 1.42 -1.71", "O -0.23 -1.93 -4.98", "O -3.50 -0.12 -0.97", "O 6.26 -4.44 -1.59", "O -1.41 -6.02 -2.68", "O -3.28 -4.31 -1.83", "O -0.24 0.97 -3.21"]}}, "orbital_levels_from_the_vacuum_eV": {"about": "A thin slab's edges differ from a thick crystal's, and may be those of either face. An empty level within 1.2 eV of the vacuum is left out.", "r²SCAN+rVV10": {"clean_slab_over_the_whole_zone": {"highest_filled": -8.15, "lowest_empty": -1.94}, "free_adsorbate": {"highest_filled": -4.51}, "with_the_adsorbate_on_the_mesh": {"highest_filled": -5.02, "lowest_empty": -1.49, "shares_of_those_on_the_adsorbate": [0.93, 0.98]}}, "HSE06": {"clean_slab_over_the_whole_zone": {"highest_filled": -9.09, "lowest_empty": -1.75}, "free_adsorbate": {"highest_filled": -5.11}, "with_the_adsorbate_on_the_mesh": {"highest_filled": -5.6, "shares_of_those_on_the_adsorbate": [0.94]}}}, "runs_below": "They are those on the slab with its adsorbate, and any that ran out of memory. The references' had like inputs, and are left out with their warnings. The first steps were stopped after six on purpose, which our DFT code can call a failure.", "run_times": ["run in our DFT code that needed more memory, 5 runs: 65 to 266 s each on 8 vCPUs (AMD EPYC).", "relaxations with a learned potential, and not DFT (139 atoms): 69 s on one shared H100.", "search for poses with the learned potential PET-MAD-S 1.6.0 and D3, 2 runs (139 atoms): 2,130 to 3,051 s each on 16 vCPUs (AMD EPYC).", "r²SCAN+rVV10 first steps from several poses in our DFT code, 5 runs (139 atoms): 345 to 911 s each on 8 vCPUs (AMD EPYC, Intel Xeon).", "r²SCAN+rVV10 relaxation in our DFT code, 9 runs (139 atoms): 235 to 1,109 s each on 8 vCPUs (AMD EPYC, Intel Xeon).", "r²SCAN+rVV10 single point in our DFT code, 4 runs (139 atoms): 82 to 158 s each on 16 vCPUs (AMD EPYC).", "rev-vdW-DF2 and RPBE single points in our DFT code, 2 runs (139 atoms): 60 to 64 s each on 8 vCPUs (AMD EPYC).", "HSE06 single point in our DFT code, 2 runs (139 atoms): 13 s each on one H200.", "ωB97M-V single point in our DFT code, 2 runs (139 atoms): 25 to 29 s each on one H200."]}